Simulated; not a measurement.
{"step": "CH3CH2OH* → CH3CHOH* + H*", "covered_by": "C6H6*, 3 in the cell, or 1.7 a nm²", "abbreviations": {"C6H6": "benzene, C6H6"}, "face": "Mo(110)", "about": "Part of a network of reactions for the thermal atomic layer deposition of Mo on itself. The slab was cut from the crystal at rev-vdW-DF2's lattice (a = 3.149 Å), and is 6.7 Å thick, with its lowest 50% of atoms held. In rev-vdW-DF2's tests of this slab with Cl, CO and an adatom, a finer k-mesh than the energies' moved an energy of adsorption by up to 0.03 eV (1.5%), a wider cell (where the site was the same) by 0.02 eV (0.8%), and more held layers by 0.02 eV (0.9%), where the percentages are of those energies' mean size. ", "method": "Plane-wave PAW DFT in our DFT code. rev-vdW-DF2 made the structures and vibrations, from starts that learned potentials proposed, and r²SCAN+rVV10, optB88-vdW and RPBE are single points on those structures. optB88-vdW is close kin to rev-vdW-DF2, so their agreement shows little. RPBE has no dispersion, so it binds large fragments too weakly, to the slab and to each other. A star marks what is adsorbed. Energies are electronic, with no zero-point energy unless they say so. PET-MAD ran with D3 dispersion. The slab is Mo100, with its lowest 50 atoms held, in a cell of 1.75 nm² by 25 Å, with a dipole correction. Its k-mesh is 2×2 shifted for structures and 3×3 for energies, which are extrapolated from a Gaussian smearing of 0.2 eV. Each energy had a search for lower electronic states. rev-vdW-DF2's also tested for a magnet, and the other methods have spin only where it found one. In a bond or a structure the slab's atoms are marked (s) and the layer's (l), and z is from the slab's highest atom under the layer alone. Atoms count as bonded within 1.22 times the sum of their covalent radii plus 0.1 Å, and hollows of different stacking aren't told apart. Wavenumbers are with the slab held still, so by the reduced mass the stretch of a bond to one of its atoms is too low, by up to about half where that atom is much the lighter. The layer is held still too, so the stretch of a heavy atom's bond to one of its light atoms can be several times too low. The layer's copies are spectators, and whatever the equation names is added to them. Every structure has that same count, which stay whole on the slab but are arranged anew, and its energy is taken against the layer alone, as its own search arranged it, which needn't be the lowest way. What is added can squeeze the spectators into the rest of a small cell, which can cost more than on a wide face at this coverage. Only a metal atom that is added, bare or in a complex, may bond to spectators, and not if one of its ligands is their like. Any other bond to one counts as another species, and so as another step. Whether such a layer would form, or last at a process's temperature, isn't tested here. Each reactant and product is at its lowest found, in a cell of its own with the whole layer.", "the_layer_alone_in_rev-vdW-DF2": {"copies_by_their_bonds": {"C to 1 Mo (×3); C to 2 Mo (×2); C to 3 Mo": 3}}, "search": "The learned potential PET-MAD began 18 scans and 40 guesses with the bonds half made, tried tops in 64 further arrangements of the spectators, and refined the lowest. DFT tried 3 of its lowest paths, and a lower one may exist. Moves between sites, of the spectators too, are taken to be faster than the step.", "known_errors": ["Against 15 barriers of small molecules on Ru, Rh, Ir and NiAl, derived from measurements (three are those of functionals that match molecular beams, one of them RPBE), the mean absolute error was 0.41 eV (46% of the mean size) in rev-vdW-DF2, 0.50 (55%) in r²SCAN+rVV10, 0.35 (39%) in optB88-vdW and 0.16 (18%) in RPBE. On average rev-vdW-DF2 put the 7 from the gas 0.56 eV (77%) too low, the 5 splittings on the surface 0.29 eV (31%) too low and the 3 recombinations 0.28 eV (22%) too high. In rev-vdW-DF2, 29 differences between them of over 0.2 eV (0.87 on average) were 58% off, and 86% had the right sign. So rev-vdW-DF2 missed our pass mark (0.2 eV and 25%, with differences under 50% off and 85% right in sign). RPBE met it. Trends between faces are barely tested. No measured case had a halogen, a precursor or a large ligand, or was on Mo or a silicide.", "That check is of clean faces. Among spectators only two values were checked, water's binding among O on Ru and CO's barrier to burning among O on Rh (with 0.44 of a layer, against the measured 0.5), and the mean absolute error was 0.18 eV (20% of the mean size) in rev-vdW-DF2, 0.33 (37%) in r²SCAN+rVV10, 0.18 (21%) in optB88-vdW and 0.27 (30%) in RPBE. These are too few for a pass.", "A lower arrangement may exist. A fragment that is no step's reactant has seldom had such a start.", "Of 161 random states and tops on covered faces, a search twice as long from another seed found one lower by over 0.1 eV for 29 (18%), by 1.12 eV at most, and only a higher one for 25. It found one for 1 of the 2 that had none.", "In 14 random cases with no spin in the narrower cells, VASP's r²SCAN+rVV10 gave the saddles' heights over their two ends within 0.008 eV of this program's on average (1.0% of their mean size), and 0.04 eV at worst."], "outcome": "The top is a saddle that was converged on DFT's forces, with a negative curvature along its mode. DFT relaxations from its two sides gave the structures before and after it. Those could stop at 0.05 eV/Å, so either may be a shelf and no true minimum.", "top_above_the_reactants_eV": {"covered": {"rev-vdW-DF2": 0.6, "r²SCAN+rVV10": 0.64, "optB88-vdW": 0.69, "RPBE": 0.89, "range": "0.29 eV, 41% of their mean size (0.09 eV without RPBE)"}, "clean": {"rev-vdW-DF2": 0.66, "r²SCAN+rVV10": 0.69, "optB88-vdW": 0.74, "RPBE": 0.78}}, "top_above_the_free_molecule_eV": {"covered": {"rev-vdW-DF2": -0.14, "r²SCAN+rVV10": -0.23, "optB88-vdW": -0.12, "RPBE": 1.11, "range": "1.34 eV, 335% of their mean size (0.11 eV without RPBE)", "signs": "differ, but only by RPBE's"}, "clean": {"rev-vdW-DF2": -0.27, "r²SCAN+rVV10": -0.38, "optB88-vdW": -0.22, "RPBE": 0.65}}, "top_above_the_products_eV": {"covered": {"rev-vdW-DF2": 0.99, "r²SCAN+rVV10": 1.11, "optB88-vdW": 0.97, "RPBE": 0.89, "range": "0.22 eV, 22% of their mean size (0.14 eV without RPBE)"}, "clean": {"rev-vdW-DF2": 1.12, "r²SCAN+rVV10": 1.24, "optB88-vdW": 1.12, "RPBE": 1.01}}, "reaction_energy_eV": {"covered": {"rev-vdW-DF2": -0.39, "r²SCAN+rVV10": -0.48, "optB88-vdW": -0.27, "RPBE": 0.0, "range": "0.48 eV, 168% of their mean size (0.21 eV without RPBE)", "signs": "too near zero to tell"}, "clean": {"rev-vdW-DF2": -0.47, "r²SCAN+rVV10": -0.54, "optB88-vdW": -0.39, "RPBE": -0.23}}, "rise_of_the_top_from_the_clean_face_eV": {"rev-vdW-DF2": 0.12, "r²SCAN+rVV10": 0.15, "optB88-vdW": 0.11, "RPBE": 0.46, "range": "0.35 eV, 167% of their mean size (0.04 eV without RPBE)", "signs": "agree"}, "rates": {"about": "By transition-state theory, at kT/h over the highest in free energy of the top and the two sides, with no tunnelling, diffusion or count of equivalent paths. Where two fragments meet, a constant is per site, and is to be multiplied by both coverages. The adsorbate's atoms vibrate harmonically on a rigid slab, with imaginary modes and those under 50 cm⁻¹ raised to that, which understates the entropy of what is loosely bound. They leave out the layer's own vibrations and the entropy of its arrangements.", "°C": [200, 300, 400], "forward": {"rev-vdW-DF2_zero_point_change_to_the_top_eV": -0.18, "rev-vdW-DF2_prefactor_over_the_top_at_300_°C_per_s": "1.7e+12", "log10_rate_constant_per_s": {"rev-vdW-DF2": [7.6, 8.5, 9.1], "r²SCAN+rVV10": [7.3, 8.2, 8.8], "optB88-vdW": [6.7, 7.7, 8.4], "RPBE": [4.6, 6.0, 7.0], "range": [3.0, 2.5, 2.1], "range_without_RPBE": [0.9, 0.8, 0.7]}}, "backward": {"rev-vdW-DF2_zero_point_change_to_the_top_eV": 0.03, "rev-vdW-DF2_prefactor_over_the_top_at_300_°C_per_s": "1.6e+13", "log10_rate_constant_per_s": {"rev-vdW-DF2": [2.3, 4.2, 5.6], "r²SCAN+rVV10": [1.0, 3.1, 4.7], "optB88-vdW": [2.5, 4.4, 5.8], "RPBE": [3.3, 5.1, 6.3], "range": [2.3, 2.0, 1.6], "range_without_RPBE": [1.5, 1.3, 1.1]}}, "from_the_gas": {"about": "Of an ideal gas that is trapped at every collision, and then either leaves or takes this step, on 15 sites a nm². It assumes a free way to where the path begins, which may be a ready hole in the layer, so the real chance may be orders of magnitude lower.", "collisions_per_site_and_s_at_10_Pa": [12000.0, 11000.0, 10000.0], "log10_chance_per_collision_if_the_way_in_is_free": {"rev-vdW-DF2": [-1.6, -2.0, -2.2], "r²SCAN+rVV10": [-0.7, -1.2, -1.6], "optB88-vdW": [-1.9, -2.2, -2.4], "RPBE": [-14.9, -13.0, -11.6], "range": [14.2, 11.8, 10.0], "range_without_RPBE": [1.2, 1.0, 0.8]}}}, "in_rev-vdW-DF2": {"apart": {"CH3CH2OH*": "O to 2 Mo", "CH3CHOH*": "C to 1 Mo; H to 1 Mo; C to 2 Mo; O to 1 Mo", "H*": "H to 3 Mo"}, "along_the_path": {"before": {"eV_against_the_top_on_the_structures_mesh": -0.59, "parting_C5–H6_Å": 1.11, "bonded": "O to 1 Mo"}, "top": {"eV_against_the_top_on_the_structures_mesh": 0.0, "parting_C5–H6_Å": 1.48, "bonded": "C to 1 Mo; H to 1 Mo; O to 1 Mo"}, "after": {"eV_against_the_top_on_the_structures_mesh": -0.78, "parting_C5–H6_Å": 2.41, "bonded": "C to 1 Mo; H to 3 Mo; O to 1 Mo"}}, "at_the_top": {"bonds_to_the_slab_Å": {"C5–Mo(s)": [2.43], "H6–Mo(s)": [1.84], "O8–Mo(s)": [2.35]}, "own_bonds_Å": {"C1–H2": 1.1, "C1–H3": 1.1, "C1–H4": 1.1, "C1–C5": 1.51, "C5–H7": 1.1, "C5–O8": 1.46, "O8–H9": 0.99}, "bader_charge_e": -0.43, "bader_charges_e": {"C1": 0.03, "H2": 0.0, "H3": 0.01, "H4": 0.01, "C5": 0.22, "H6": -0.17, "H7": 0.03, "O8": -1.08, "H9": 0.52}, "work_function_eV": {"the_layer_alone": 3.73, "with_it": 3.65}, "wavenumbers_cm-1": "1028i 82 109 153 203 232 249 356 450 460 744 786 869 1002 1047 1061 1213 1303 1348 1419 1432 1626 2910 2959 2980 3003 3232", "to_the_nearest_spectators_Å": ["H7–H(l) 2.10", "H7–H(l) 2.46", "O8–H(l) 2.56"], "structure_Å": "C1 0.00 0.00 3.44; H2 -0.97 -0.53 3.35; H3 0.50 -0.32 4.37; H4 -0.22 1.08 3.50; C5 0.87 -0.26 2.24; H6 -0.23 -0.22 1.26; H7 1.81 0.30 2.30; O8 1.27 -1.65 2.14; H9 0.45 -2.21 2.13; Mo(s) 0.82 0.47 -0.09; Mo(s) 1.78 -2.10 -0.11; H(l) 3.91 0.39 2.14; H(l) 3.12 2.36 2.65; H(l) 2.32 -3.94 2.63"}}, "notes": ["Some of the clean face's values are from a cell of another width.", "In RPBE the reactant lies above the free molecule at this structure, so barriers and rates from that state mean little there."], "doubts": ["The barrier to getting through the layer from the gas has no estimate here, and may be what limits this step."], "run_times": ["a search for a fragment's layers with the learned potential PET-MAD (172 atoms): 2,164 s on 16 vCPUs (Intel Xeon).", "anneals by molecular dynamics, and relaxations with a learned potential, and not DFT (136 atoms): 90 s on one shared H100.", "relaxations with a learned potential, and not DFT (136 atoms): 2 s on one shared H100.", "rev-vdW-DF2 relaxation of a slab in our DFT code, 4 runs (136 atoms): 226 to 452 s each on 16 vCPUs (AMD EPYC).", "rev-vdW-DF2 single point on a slab in our DFT code, with a search for lower electronic states, 3 runs (136 to 145 atoms): 68 to 768 s each on 16 vCPUs (AMD EPYC, Intel Xeon).", "a search for a fragment's poses with the learned potential PET-MAD (109 atoms): 485 s on 16 vCPUs (AMD EPYC).", "a search for a step's saddles with the learned potential PET-MAD, 2 runs (109 to 145 atoms): 1,797 to 3,758 s each on 16 vCPUs (Intel Xeon).", "a search for a fragment's poses among spectators with the learned potential PET-MAD (145 atoms): 620 s on 16 vCPUs (AMD EPYC).", "rev-vdW-DF2 search for a saddle and its ends in our DFT code, with the learned potential PET-MAD choosing the steps (145 atoms): 2,908 s on 16 vCPUs (AMD EPYC).", "r²SCAN+rVV10 single point on a slab in our DFT code, with a search for lower electronic states, 2 runs (136 to 145 atoms): 278 to 891 s each on 16 vCPUs (AMD EPYC, Intel Xeon).", "optB88-vdW single point on a slab in our DFT code, with a search for lower electronic states, 2 runs (136 to 145 atoms): 112 to 308 s each on 16 vCPUs (AMD EPYC, Intel Xeon).", "RPBE single point on a slab in our DFT code, with a search for lower electronic states, 2 runs (136 to 145 atoms): 104 to 110 s each on 16 vCPUs (AMD EPYC).", "rev-vdW-DF2 force constants of an adsorbate by finite differences in our DFT code, 2 runs (145 atoms): 1,149 to 2,847 s each on 16 vCPUs (AMD EPYC, Intel Xeon)."]}